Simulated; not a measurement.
{"formula": "BiMnO(PO4)", "space_group": "P2_1/c", "property": "relaxed structure and formation energy", "method": {"name": "r²SCAN+U (U = 1.7 eV on Mn)", "program": "dft", "known_error": "On oxides and halides with a U in our tests, it missed measured formation enthalpies by 0.03 eV per atom and volumes by 1% on average. Its competing phases and elements may have used any of our builds. Put on one zero, their energies agreed within 0.13 meV per atom in nine of ten, but about one magnetic run in fifty ended in another state."}, "notes": ["A learned potential took the relaxation's first steps, and DFT finished it. No distortion of lower symmetry was looked for, except any that an order of spins or orbitals brings, so the crystal may be unstable against one.", "The values with spin–orbit coupling rest on a further run, with no atom moved and the spins started along c. All the others leave it out. In our tests on four compounds of Pb, formation energies lay 0.12 eV per atom below measured enthalpies on average without the coupling, and 0.03 below with it.", "The hull is built from a list of measured and predicted phases of these elements, in the same method. Most of those were relaxed by a learned potential and then loosely by DFT, which in a few left the potential's cell as it was.", "The energies of the metals with a U, and of O₂, F₂ and Cl₂, each have a shift that is fitted to measured formation enthalpies.", "A label such as O1 counts that element's sites, in the structure's order.", "Our list of phases has no other structure of this formula, so none was compared.", "Its gap is called direct or indirect in the zone of the magnetic cell, which is twice as large as the crystal's primitive cell and folds its bands.", "In our tests on oxides of divalent Mn or Ni, the gap in r²SCAN with a U was mostly too narrow, by up to 1.8 eV.", "With spin–orbit coupling a gap in r²SCAN+U is usually too narrow, so it needn't be nearer the real one than the gap without.", "r²SCAN+U can choose the wrong magnetic order, or give one to a crystal that really has none."], "caution": "Some of these results are doubtful; see the notes after them.", "structure": {"cell": {"a": 5.37, "b": 11.371, "c": 7.634, "beta": 112.29}, "sites": [["Bi", "4e", 0.0643, 0.0969, 0.1861], ["Mn", "4e", 0.4432, 0.0896, 0.8119], ["P", "4e", 0.1867, 0.6501, 0.9795], ["O", "4e", 0.1198, 0.172, 0.5991], ["O", "4e", 0.2347, 0.0232, 0.9852], ["O", "4e", 0.27, 0.5783, 0.838], ["O", "4e", 0.2709, 0.5823, 0.1677], ["O", "4e", 0.3179, 0.727, 0.5078]], "relaxed_in": "r²SCAN+U (U = 1.7 eV on Mn)", "before_relaxation": {"source": "a measured one from the Crystallography Open Database", "space_group": "P2_1/c", "cell": {"a": 5.358, "b": 11.356, "c": 7.602, "beta": 112.54}, "sites": [["Bi", "4e", 0.0673, 0.0952, 0.1872], ["Mn", "4e", 0.445, 0.0887, 0.809], ["P", "4e", 0.1895, 0.6486, 0.9815], ["O", "4e", 0.1111, 0.1728, 0.5951], ["O", "4e", 0.2355, 0.0223, 0.9845], ["O", "4e", 0.2721, 0.5776, 0.8395], ["O", "4e", 0.282, 0.5819, 0.1729], ["O", "4e", 0.3308, 0.728, 0.5138]]}}, "values": {"formation_energy_eV_per_atom": -2.178, "energy_above_hull_meV_per_atom": 0, "band_gap_eV": 3.24, "gap_is_direct": true, "least_direct_gap_eV": 3.24, "density_g_per_cm3": 5.77, "volume_Å3_per_atom": 13.48, "magnetic_order": "antiferromagnetic", "kind_of_order_is_decided_in_this_method": true, "net_moment_μB_per_formula_unit": 0.0, "formation_energy_with_spin_orbit_eV_per_atom": -2.12, "band_gap_with_spin_orbit_eV": 2.7, "dimensions_of_bonding": 3, "is_polar": false, "nearest_neighbours_Å": {"P–O": 1.54, "Mn–O": 2.1, "Bi–O": 2.14}, "neighbours": {"Bi": "6 O at 2.14 to 2.75 Å [1 more O at 3.17 Å]", "Mn": "6 O at 2.10 to 2.26 Å [MnO₆ octahedron, angles 78 to 107°]", "P": "4 O (3 at 1.54 and 1 at 1.55 Å)", "O1 and O5": "1 P at 1.54 Å, 1 Mn at 2.10 to 2.15 Å (P–O–Mn 133 to 151°) and 1 Bi at 2.51 to 2.75 Å", "O2": "2 Bi at 2.14 and 2.23 Å and 2 Mn at 2.17 and 2.24 Å", "O3 and O4": "1 P at 1.54 to 1.55 Å, 1 Mn at 2.24 to 2.26 Å and 1 Bi at 2.36 to 2.46 Å"}, "shortest_distances_of_other_pairs_Å": {"Mn–Mn": 3.38, "Bi–Mn": 3.39, "Bi–Bi": 3.45}, "lowest_mixture_of_other_formulas": [{"formula": "BiMn2O2(PO4)", "space_group": "Pnma", "share_of_atoms": 0.625, "formation_energy_eV_per_atom": -2.156, "structure_is_from": "the Materials Project"}, {"formula": "BiPO4", "space_group": "P2_1/c", "share_of_atoms": 0.375, "formation_energy_eV_per_atom": -2.187, "structure_is_from": "the Materials Project"}], "energy_above_that_mixture_meV_per_atom": -11}, "measured": ["Measured at an unlisted temperature: a = 5.358 Å, b = 11.356 Å, c = 7.602 Å and β = 112.54° (Xun et al., Journal of Alloys and Compounds 338, 51, 2002; COD 1532381). The relaxed volume is 1.0% larger. In the measured cell, the relaxed fractional coordinates put every atom within 0.07 Å of its measured place.", "Measured: volume 13.35 Å³/atom (diffraction)."], "notes_on_the_results": {"notes": ["Through its 6 O, Bi shares edges with 1 Bi, 3 Mn and 1 P, and corners with 2 Mn and 2 P. Through its 6 O, Mn shares edges with 3 Bi and 1 Mn, and corners with 2 Bi and 4 P. Through its 4 O, P shares an edge with 1 Bi, and corners with 2 Bi and 4 Mn.", "The formation energy is relative to rhombohedral Bi, Mn's fitted energy, black P (measured enthalpies usually start from red P or else from white P, which lies higher) and O₂'s fitted energy.", "The relaxed crystal is itself among the listed phases, one from the Materials Project, and the Materials Project or the COD lists a sample in its space group.", "Occupations of the d shells' natural orbitals, out of 1 for each spin, with U = 1.7 eV on Mn: Mn, majority 1.00 × 3, 0.99 × 2 and minority 0.09, 0.07, 0.03, 0.02 × 2.", "Its band edges weren't searched for again with spin–orbit coupling, so its gap with that may be too wide."]}, "run_times": {"relaxation_and_ground_state": ["The learned potential PET-OMat, first guess at the structure, which DFT may not use (32 atoms): 8 s on 4 vCPUs (AMD EPYC).", "r²SCAN+U single point, 20 runs (spin-polarised): from 8 s (32 atoms, 24 k-points, light settings) to 84 s (32 atoms, 96 k-points) on 16 vCPUs (AMD EPYC), summing to 7.0 min.", "r²SCAN+U relaxation (32 atoms, 24 k-points, spin-polarised, 7 steps): 28 s on 16 vCPUs (AMD EPYC).", "r²SCAN+U single point with band energies, 3 runs (64 atoms, spin-polarised): from 36 s (8 k-points, bands at 14 k-points) to 2.6 min (48 k-points, bands at 59 k-points) on 16 vCPUs (AMD EPYC), summing to 4.3 min.", "r²SCAN+U+SOC single point with band energies (64 atoms, 8 k-points, bands at 14 k-points): 13 min on 32 vCPUs (AMD EPYC).", "Together these used 10 vCPU-hours."]}}